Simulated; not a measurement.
{"formula": "V6MnFe5", "space_group": "Immm", "property": "plasma frequency and Fermi velocity", "method": {"name": "r²SCAN", "program": "The DFT code and BoltzTraP2 26.3.1", "known_error": "In our tests on 28 metals, its plasma frequencies missed the measured ones by 13% in the median and were mostly too high, most of all in the magnets Fe and FeSn, at 1.7 and 2.6 times the measured."}, "notes": ["The sums over the Fermi surface are at 300 K, without spin–orbit coupling. The plasma frequency is Drude's, unscreened. All electrons are taken to have one mean free path λ, which isn't calculated. Correlations that make electrons heavier are left out.", "These are the figures of the magnetic order that is given, and can change much with that order.", "The remaining notes are on the crystal's structure and ground state.", "r²SCAN puts the magnetic metals Cr, Fe and Co too low in energy beside many of their compounds, so one that has been made can seem unstable, most of all where that element is among its competing phases.", "r²SCAN can give a metal moments that are too large, or that the real one lacks, and can choose the wrong order.", "r²SCAN's large moments on V made several metals' volumes over 5% too large in our tests."], "caution": "Some of these results are doubtful; see the notes after them.", "values": {"plasma_frequency_eV": 4.29, "rms_fermi_velocity_1e5_m_per_s": 3.74, "resistivity_times_mean_free_path_1e-16_ohm_m2": 10.6, "lowest_plasma_frequency_eV": 4.19, "highest_plasma_frequency_eV": 4.43, "resistivity_times_mean_free_path_along_best_axis_1e-16_ohm_m2": 10.0, "resistivity_times_mean_free_path_along_worst_axis_1e-16_ohm_m2": 11.0, "spin_polarisation_of_current_percent": 56}, "structure": {"cell": {"a": 4.178, "b": 5.909, "c": 12.533}, "sites": [["V", "4g", 0, 0.2516, 0], ["V", "8l", 0, 0.2492, 0.3326], ["Mn", "2b", 0, 0.5, 0.5], ["Fe", "2c", 0.5, 0.5, 0], ["Fe", "4i", 0, 0, 0.166], ["Fe", "4j", 0.5, 0, 0.3332]], "relaxed_in": "r²SCAN", "starting_structure": "a calculated one from the Alexandria database"}, "ground_state": {"method": "r²SCAN", "program": "dft", "energy_above_hull_meV_per_atom": 43, "magnetic_order": "ferrimagnetic"}, "notes_on_the_results": {"notes": ["The plasma frequency is 4.43 eV along b, 4.24 along a and 4.19 along c, with a root mean square of 4.29.", "The resistivity times λ is 10.0 × 10⁻¹⁶ Ω m² along b, 10.8 along a and 11.0 along c, with a harmonic mean of 10.6.", "The mean plasma frequency is 3.79 eV for the majority spin and 2.00 eV for the minority spin, which add in squares. In these sums the two spins have 0.45 and 0.20 states per eV and atom, with root-mean-square velocities of 3.95 and 3.18 × 10⁵ m/s. With one relaxation time, the current's spin polarisation is 56%, in favour of the majority spin.", "A check of the slopes at some points suggests that the interpolation makes the plasma frequency about 3% too low."]}, "run_times": {"this_property": ["r²SCAN single point with band energies, 52 runs (12 atoms, 560 k-points, spin-polarised): from 18 s (bands at 93 k-points) to 69 s (bands at 445 k-points) on 16 vCPUs, summing to 31 min.", "BoltzTraP2, band interpolation and Boltzmann transport, 4 runs (12 atoms, 23 bands): from 10 s (93 irreducible k-points) to 26 s (1,634 irreducible k-points) on 4 vCPUs (AMD EPYC), summing to 60 s.", "BoltzTraP2, band interpolation and Boltzmann transport, 2 runs (12 atoms, 23 bands): 2.1 min (4,232 irreducible k-points) and 11 min (12,926 irreducible k-points) on 32 vCPUs (AMD EPYC).", "Together these used 15 vCPU-hours."]}}